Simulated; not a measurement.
{"formula": "NpCuAs2", "space_group": "P4/nmm", "property": "magnetic ground state among collinear orders", "method": {"name": "r²SCAN", "program": "dft", "known_error": "On compounds of Ce, Yb and the actinides in our tests, it told rightly whether a magnet has a net moment or is an antiferromagnet in 29 of 41, and gave moments to 30 of 43 that have no magnetic order."}, "notes": ["The moments are spins alone, and a site's is that within a sphere whose radius is about 0.4 of its atom's shortest bond.", "A label such as As2 counts that element's sites, in the structure's order.", "The values with spin–orbit coupling rest on a further run, with no atom moved and the spins started along c. All the others leave it out. A small change in an actinide's spin doesn't show that the coupling matters little.", "A partly filled 5f shell has several states in r²SCAN, and a calculation can end in one that is up to 0.1 eV per atom above the lowest, with another gap and another ranking of the magnetic orders. In our tests, r²SCAN's volumes for metals with moments on uranium, plutonium or americium ran from 6% too small to 15% too large.", "The moments on neptunium are the spins alone, without the orbital moment, which opposes the spin and is usually as large or larger. The real moments on neptunium, and their order, may be quite different, and in many such metals they vanish.", "The fillings of the 5f orbitals in these states weren't compared, so some of the difference between them may not be a coupling of the spins.", "DFT can miss strong correlation in the 5f bands of neptunium, so the real states at the Fermi level may be quite different.", "r²SCAN can give a metal moments that are too large, or that the real one lacks, and can choose the wrong order."], "caution": "Some of these results are doubtful; see the notes after them.", "structure": {"origin_choice": 2, "cell": {"a": 3.926, "c": 10.011}, "sites": [["Np", "2c", 0.25, 0.25, 0.2653], ["Cu", "2a", 0.75, 0.25, 0], ["As", "2b", 0.75, 0.25, 0.5], ["As", "2c", 0.25, 0.25, 0.8469]], "relaxed_in": "r²SCAN", "starting_structure": "a calculated one from the Open Quantum Materials Database"}, "values": {"magnetic_order": "antiferromagnetic", "kind_of_order_is_decided_in_this_method": true, "net_moment_μB_per_formula_unit": 0.0, "site_moments_μB": {"Np": [3.63, -3.63], "As2": [0.05, -0.05]}, "with_spin_orbit": {"sizes_of_spin_moments_μB": {"Np": 3.44}}, "without_it_on_the_same_k_points": {"sizes_of_spin_moments_μB": {"Np": 3.64}}, "list_of_orders_from_another_structure_or_filling": [{"order": "spins opposed in all of the Np–Np pairs at 3.95 Å, half at 5.35 Å and half at 5.84 Å", "energy_meV_per_magnetic_atom": -118}, {"order": "spins opposed in half of the Np–Np pairs at 3.95 Å, half at 5.35 Å and half at 5.84 Å", "energy_meV_per_magnetic_atom": -68}, {"order": "spins opposed in none of the Np–Np pairs at 3.95 Å, none at 5.35 Å and all at 5.84 Å", "energy_meV_per_magnetic_atom": 0.0}, {"order": "parallel spins", "energy_meV_per_magnetic_atom": 0}, {"order": "the ground state's order (spins opposed in none of the Np–Np pairs at 3.95 Å, all at 5.35 Å and all at 5.84 Å)", "energy_meV_per_magnetic_atom": 10.7}]}, "ground_state": {"method": "r²SCAN", "program": "dft", "energy_above_hull_meV_per_atom": 11}, "notes_on_the_results": {"notes": ["By their coarse meshes of k-points, the list's energies can be several meV off.", "The crystal lies 11 meV per atom above another structure of this formula, one from our own calculations in space group I4/mmm.", "Spins are parallel out to 3.93 Å, and opposed in all of the Np–Np pairs at 5.46 Å and in none at 5.55 Å. The spins form alternating (001) layers, 4.7 to 5.3 Å apart.", "This is the lowest state found from six collinear starts. The list's distances and energies, per Np, are from rougher runs with fewer k-points, on the structure to which parallel spins first relaxed. With the two compared states relaxed and with the full k-points, this state lies 25 meV per Np below parallel spins. The order that is lowest in the list ends 50 meV per Np above this one. The list leaves out further states, from +4.9 up.", "This order ends lower than in the list, after a relaxation that strains the crystal by up to 3.2% and shifts atoms by up to 0.04 Å.", "Parallel spins gain 149 meV per Np in another structure, to which an opposed order led, and the comparison allows for that. Much of that gain may come from another filling of the f orbitals, and not from the atoms' moves.", "The list is from before parallel spins gained 149 meV per Np, so its differences hold much of that gain, and aren't couplings of the spins."]}}